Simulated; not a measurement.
{"formula": "LaIr6Si4", "space_group": "P-6m2", "property": "Bader charges", "method": {"name": "r²SCAN, with Bader's analysis of the density", "program": "our DFT code", "known_error": "In our tests on over 100 crystals, our DFT code's and VASP's mean charges of an element differed by 0.01 e in the median, and by about 0.3 e at most, in perchlorates, where our DFT code's match a calculation with all the electrons."}, "notes": ["Sites are numbered by element in the order of the structure's list, and are given only where an element's atoms differ by 0.05 e or more.", "A Bader charge is not an oxidation state: in a salt it's usually smaller, and in an alloy it also counts how the atoms share the space.", "Our own script averages the atoms' charges, and gives any maximum of the density on a bond between two like atoms of a non-metal or metalloid to those atoms.", "Electrons between the atoms, as in an electride, count as an atom's unless the density has a maximum there.", "The values leave out spin–orbit coupling."], "values": {"mean_charges_e": {"La": 1.61, "Ir": -0.99, "Si": 1.08}, "charges_of_unlike_sites_e": {"Ir1": -0.95, "Ir2": -1.03, "Si1": 1.49, "Si2": 0.95}, "mean_basin_volumes_Å3": {"La": 18.1, "Ir": 18.3, "Si": 9.3}}, "structure": {"cell": {"a": 7.019, "c": 3.868}, "sites": [["La", "1a", 0, 0, 0], ["Ir", "3j", 0.5325, 0.4675, 0], ["Ir", "3k", 0.2001, 0.7999, 0.5], ["Si", "1c", "1/3", "2/3", 0], ["Si", "3k", 0.8001, 0.1999, 0.5]], "relaxed_in": "r²SCAN", "starting_structure": "a calculated one from the Alexandria database"}, "ground_state": {"method": "r²SCAN", "program": "our DFT code", "energy_above_hull_meV_per_atom": 0, "magnetic_order": "none"}, "run_times": {"this_property": ["Our DFT code, r²SCAN single point with Bader charges (11 atoms, 637 k-points): 58 s on 4 vCPUs (AMD EPYC)."]}}